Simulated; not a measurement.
{"formula": "PtCu", "space_group": "R-3m", "property": "electric field gradients and quadrupole couplings", "method": {"name": "r²SCAN", "program": "dft", "known_error": "In our tests on 74 crystals, 83 quadrupole couplings of various elements lay typically 10% from the measured ones, and within 25% four times in five, though small ones can be far off."}, "notes": ["The gradients are for atoms at rest. Vzz is the tensor's principal value of largest size. A coupling is the size of eQVzz/h, for the isotope's tabulated quadrupole moment Q (Stone, IAEA, INDC(NDS)-0833, 2021).", "Spin–orbit coupling is left out, which can move the gradients at and beside Pt. In our tests it moved some heavy elements' by next to nothing, and Bi's in Bi₂Se₃ by over half."], "caution": "The crystal's structure or ground state is in some doubt; see the notes after the results.", "structure": {"cell": {"a": 2.72, "c": 12.748}, "sites": [["Pt", "3a", 0, 0, 0], ["Cu", "3b", 0, 0, 0.5]], "relaxed_in": "r²SCAN", "starting_structure": "a calculated one from the Materials Project"}, "values": {"sites": {"Pt": {"Vzz_1e21_V_per_m2": null}, "Cu": {"Vzz_1e21_V_per_m2": -2.46, "asymmetry": 0.0, "Vzz_axis": "along c", "isotope": "63Cu", "quadrupole_coupling_size_MHz": 13.1, "highest_NQR_line_MHz": 6.55}}}, "ground_state": {"method": "r²SCAN", "program": "dft", "energy_above_hull_meV_per_atom": 0, "magnetic_order": "none"}, "notes_on_the_results": {"notes": ["In 10²¹ V/m², Vzz comes out as +0.21 (asymmetry 0.00) at Pt. That isn't given as a value, since it's what is left of large parts that cancel, on which our codes have disagreed.", "By Löwdin's projections, Cu's d orbitals hold 9.79 electrons, and dxy + dx²−y² − (dxz + dyz)/2 − dz² is +0.04, with z along the axis of Vzz. These counts move charge from anions to cations, so they compare only between sites with like neighbours, and to about 0.03 electron. A positive imbalance makes Vzz more positive, but uneven p orbitals, which aren't counted, often outweigh it.", "The remaining notes are on the crystal's structure and ground state.", "Learned potentials relaxed some other structures of this formula and put them higher, and DFT didn't calculate them, so one may still be lower."]}, "run_times": {"this_property": ["r²SCAN single point with electric field gradients (2 atoms, 37,044 k-points): 8 s on 16 vCPUs (AMD EPYC).", "r²SCAN single point with electric field gradients (2 atoms, 16,384 k-points): 19 s on 4 vCPUs (Intel Xeon).", "r²SCAN single point (2 atoms, 8,788 k-points): 15 s on 4 vCPUs (Intel Xeon).", "Together these used 4.4 vCPU-minutes."]}}